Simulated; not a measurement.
{"formula": "La2Pd3Si", "space_group": "Pmm2", "property": "plasma frequency and Fermi velocity", "method": {"name": "r²SCAN", "program": "The DFT code and BoltzTraP2 26.3.1", "known_error": "In our tests on 28 metals, its plasma frequencies missed the measured ones by 13% in the median and were mostly too high, most of all in the magnets Fe and FeSn, at 1.7 and 2.6 times the measured."}, "notes": ["BoltzTraP2 interpolated the bands from 272 irreducible k-points. The sums over the Fermi surface are at 300 K, without spin–orbit coupling. The plasma frequency is Drude's, unscreened. All electrons are taken to have one mean free path λ, which isn't calculated. Correlations that make electrons heavier are left out."], "values": {"plasma_frequency_eV": 3.22, "rms_fermi_velocity_1e5_m_per_s": 4.07, "resistivity_times_mean_free_path_1e-16_ohm_m2": 20.5, "lowest_plasma_frequency_eV": 3.08, "highest_plasma_frequency_eV": 3.36, "resistivity_times_mean_free_path_along_best_axis_1e-16_ohm_m2": 17.5, "resistivity_times_mean_free_path_along_worst_axis_1e-16_ohm_m2": 22.4}, "structure": {"cell": {"a": 3.94, "b": 4.388, "c": 7.739}, "sites": [["La", "1a", 0, 0, 0], ["La", "1b", 0, 0.5, 0.4876], ["Pd", "1c", 0.5, 0, 0.3304], ["Pd", "1c", 0.5, 0, 0.681], ["Pd", "1d", 0.5, 0.5, 0.1244], ["Si", "1d", 0.5, 0.5, 0.8123]], "relaxed_in": "r²SCAN", "starting_structure": "a calculated one from the Alexandria database"}, "ground_state": {"method": "r²SCAN", "program": "dft", "energy_above_hull_meV_per_atom": 41, "magnetic_order": "none"}, "notes_on_the_results": {"notes": ["The plasma frequency is 3.36 eV along a, 3.23 along c and 3.08 along b, with a root mean square of 3.22. On their own k-mesh, these sums have 0.54 states per eV and atom at the Fermi level.", "The resistivity times λ is 17.5 × 10⁻¹⁶ Ω m² along a, 22.2 along c and 22.4 along b, with a harmonic mean of 20.5."]}, "run_times": {"this_property": ["r²SCAN single point with band energies (6 atoms, 336 k-points, bands at 105 k-points): 20 s on 4 vCPUs (AMD EPYC).", "r²SCAN single point with band energies, 2 runs (6 atoms, 336 k-points): 11 s (bands at 272 k-points) and 12 s (bands at 320 k-points) on 16 vCPUs (AMD EPYC).", "BoltzTraP2, band interpolation and Boltzmann transport, 2 runs (6 atoms): 4 s (4 bands, 105 irreducible k-points) and 5 s (5 bands, 272 irreducible k-points) on 4 vCPUs (AMD EPYC).", "Together these used 8.1 vCPU-minutes."]}}